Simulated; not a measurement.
{"formula": "Mn3Rh", "space_group": "Immm", "property": "orbital make-up of the electronic states", "method": {"name": "r²SCAN, with Löwdin's projections of the states", "program": "our DFT code", "known_error": "In our tests on 61 crystals, our DFT code and VASP agreed within 0.05 eV on a centre and 1 point on a share nine times in ten, but another choice of orbitals often changes a share by 10 to 60% of itself, and typically moves a centre by 0.1 eV, or by 0.3 for an early metal's d and 0.7 for a metal's p."}, "notes": ["Our DFT code projects the states on free atoms' orbitals, made orthogonal by Löwdin's method, and our own script averages over energy, so counts and shares are approximate.", "A shell's centre is the mean energy of the middle 80% of its filled states, over all its element's atoms, and its marks are the means around their 10% and 90% points. Its count includes its share of the bonds, so a formally empty shell has one too.", "Energies are from the Fermi level, and states are counted down to −12 eV. A shell may have gaps between its marks, so its centre is a mean and needn't be a level. Weight in a distant band can pull a mark far out, and the centre too.", "Densities of states are of both spins, and are converged to about 5%, except beside narrow peaks and in dips. Those at the Fermi level are averaged over about 0.1 eV, so beside a steep edge they take in its tail.", "The rest of the states lies in shells that aren't named, such as most elements' outer s, or in no orbital, as between the atoms. Most metals' empty p shells aren't projected on, so their neighbours' counts and shares take in part of that weight.", "The remaining notes are on the crystal's structure and ground state.", "r²SCAN can give a metal moments that are too large, or that the real one lacks, and can choose the wrong order.", "r²SCAN's large moments on Mn made several metals' volumes over 5% too large in our tests."], "structure": {"cell": {"a": 3.668, "b": 3.921, "c": 7.801}, "sites": [["Mn", "2a", 0, 0, 0], ["Mn", "4j", 0.5, 0, 0.2442], ["Rh", "2c", 0.5, 0.5, 0]], "relaxed_in": "r²SCAN", "starting_structure": "a calculated one from the Alexandria database"}, "values": {"filled_shells": {"Mn 3d": {"electrons_per_atom": 5.5, "centre_eV": -3.46, "lower_mark_eV": -4.9, "upper_mark_eV": -1.5}, "Rh 4d": {"electrons_per_atom": 8.5, "centre_eV": -2.9, "lower_mark_eV": -4.9, "upper_mark_eV": -1.3}}, "states_at_the_fermi_level_per_eV_per_atom": 0.54, "mean_states_per_eV_per_atom_in_ranges_from_the_fermi_level": {"−1.5 to 0 eV": 0.59, "−0.3 to 0 eV": 0.45, "0 to 0.3 eV": 0.61, "0 to 1.5 eV": 1.09}, "shares_at_the_fermi_level_percent": {"Mn 3d": 62, "Rh 4d": 12, "the rest": 25}, "states_at_the_fermi_level_per_eV_per_atom_of_its_element": {"Mn 3d": 0.45, "Rh 4d": 0.27}}, "ground_state": {"method": "r²SCAN", "program": "our DFT code", "energy_above_hull_meV_per_atom": 17, "magnetic_order": "antiferromagnetic"}, "notes_on_the_results": {"notes": ["Within 1.5 eV of the Fermi level the density of states, per eV and atom and averaged over about 0.1 eV, is highest (1.74) at +1.30 eV. Within 1.5 eV of the Fermi level it is lowest (0.37) at −0.30 eV.", "The remaining notes are on the crystal's structure and ground state.", "The crystal's relaxation began in space group I4/mmm with 4 atoms in the primitive cell, and didn't keep that symmetry.", "The crystal lies 17 meV per atom above another structure of this formula, a measured one (COD 1523211) in space group Pm-3m."]}, "run_times": {"this_property": ["Our DFT code, r²SCAN single point with density of states (8 atoms, 450 k-points, 2,754-point k-mesh for the density of states, spin-polarised): 57 s on 16 vCPUs (Intel Xeon)."]}}